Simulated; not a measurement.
{"formula": "CuMn5(PO4)6", "space_group": "P1", "property": "magnetic ground state among collinear orders", "method": {"name": "r²SCAN+U (U = 1.7 eV on Mn)", "program": "dft", "known_error": "On oxides and halides with a U in our tests, it told rightly whether a magnet has a net moment or is an antiferromagnet in 158 of 184, missed measured ordered moments by 0.3 μB on average, and gave an order to 10 of 11 that really have none. Its competing phases and elements may have used any of our builds. Put on one zero, their energies agreed within 0.13 meV per atom in nine of ten, but about one magnetic run in fifty ended in another state."}, "notes": ["The moments are spins alone, and a site's is that within a sphere whose radius is about 0.4 of its atom's shortest bond.", "A label such as Mn4 counts that element's sites, in the structure's order.", "The polarisation is averaged over about 0.1 eV.", "r²SCAN binds monovalent Cu in oxides too weakly against divalent Cu and the metal, by about 0.1 eV for each Cu atom in our test against measurement. So it makes Cu₂O unstable against CuO and Cu, though the real one is stable.", "With a U, an order of the d orbitals can distort a crystal far more than it really does."], "caution": "Some of these results are doubtful; see the notes after them.", "structure": {"cell": {"a": 8.377, "b": 8.412, "c": 8.44, "alpha": 60.36, "beta": 60.54, "gamma": 89.83}, "sites": [["Cu", "1a", 0, 0, 0], ["Mn", "1a", 0.0688, 0.3552, 0.2878], ["Mn", "1a", 0.1413, 0.7134, 0.5745], ["Mn", "1a", 0.5001, 0.4992, 0.0031], ["Mn", "1a", 0.5732, 0.8577, 0.2832], ["Mn", "1a", 0.6382, 0.2098, 0.5812], ["P", "1a", 0.3156, 0.8096, 0.0871], ["P", "1a", 0.3168, 0.3954, 0.7915], ["P", "1a", 0.3177, 0.1066, 0.4983], ["P", "1a", 0.8147, 0.8906, 0.5056], ["P", "1a", 0.8203, 0.3186, 0.7891], ["P", "1a", 0.8268, 0.6099, 0.0701], ["O", "1a", 0.004, 0.4804, 0.663], ["O", "1a", 0.0044, 0.8596, 0.4763], ["O", "1a", 0.008, 0.6732, 0.8476], ["O", "1a", 0.1288, 0.8328, 0.1089], ["O", "1a", 0.1316, 0.065, 0.7009], ["O", "1a", 0.1317, 0.2344, 0.9321], ["O", "1a", 0.3107, 0.6077, 0.1227], ["O", "1a", 0.3143, 0.429, 0.9588], ["O", "1a", 0.3145, 0.2695, 0.3002], ["O", "1a", 0.3241, 0.7903, 0.2773], ["O", "1a", 0.327, 0.5923, 0.6117], ["O", "1a", 0.3296, 0.934, 0.4725], ["O", "1a", 0.5001, 0.9658, 0.8825], ["O", "1a", 0.5017, 0.3644, 0.6592], ["O", "1a", 0.5026, 0.1592, 0.4778], ["O", "1a", 0.6347, 0.3613, 0.9012], ["O", "1a", 0.6347, 0.7351, 0.7311], ["O", "1a", 0.6395, 0.5317, 0.1042], ["O", "1a", 0.7935, 0.8961, 0.3323], ["O", "1a", 0.8005, 0.7799, 0.0945], ["O", "1a", 0.8019, 0.1272, 0.9765], ["O", "1a", 0.829, 0.0899, 0.4719], ["O", "1a", 0.8344, 0.297, 0.6115], ["O", "1a", 0.8521, 0.454, 0.2444]], "relaxed_in": "r²SCAN+U (U = 1.7 eV on Mn)", "starting_structure": "a calculated one from the Materials Project"}, "values": {"magnetic_order": "ferrimagnetic", "kind_of_order_is_decided_in_this_method": false, "net_moment_μB_per_formula_unit": 18.0, "magnetisation_T": 0.49, "site_moments_μB": {"Cu": -1.05, "Mn4": 4.23, "Mn2": 2.63, "Mn3": 2.6, "Mn1": 4.22, "Mn5": 3.26, "O20": -0.08, "O19": -0.07, "O21": -0.08, "O4": -0.09, "O6": -0.08, "O5": -0.09}, "spin_polarisation_at_fermi_level_percent": 100, "whole_band_gap_of_the_insulating_spin_eV": 2.81, "list_of_orders": [{"order": "the ground state's order (spins opposed in all of the Cu–Mn4 pairs at 2.94 Å, none of the Mn1–Mn3 pairs at 2.98 Å, none of the Mn1–Mn5 pairs at 2.99 Å and none of the Mn2–Mn4 pairs at 3.01 Å)", "energy_meV_per_magnetic_atom": -11.8}, {"order": "spins opposed in all of the Cu–Mn4 pairs at 2.94 Å, all of the Mn1–Mn3 pairs at 2.98 Å, none of the Mn1–Mn5 pairs at 2.99 Å and none of the Mn2–Mn4 pairs at 3.01 Å", "energy_meV_per_magnetic_atom": -9.8}, {"order": "spins opposed in all of the Cu–Mn4 pairs at 2.94 Å, none of the Mn1–Mn3 pairs at 2.98 Å, all of the Mn1–Mn5 pairs at 2.99 Å and none of the Mn2–Mn4 pairs at 3.01 Å", "energy_meV_per_magnetic_atom": -8.7}, {"order": "parallel spins", "energy_meV_per_magnetic_atom": 0}]}, "ground_state": {"method": "r²SCAN+U", "program": "dft", "energy_above_hull_meV_per_atom": 68}, "notes_on_the_results": {"notes": ["By their coarse meshes of k-points, the list's energies can be several meV off.", "The crystal's relaxation began in space group R3 with 36 atoms in the primitive cell, and didn't keep that symmetry.", "The magnetic order is undecided, since the lowest states are too close to rank with confidence. One of them has a net moment of 2.0 μB per formula unit, and the values are for another. Spins are opposed in all of the Cu–Mn4 pairs at 2.95 Å and in none of the Mn1–Mn5 pairs at 2.98 Å.", "This is the lowest state found from 54 collinear starts. The list's distances and energies, per Cu or Mn atom, are from rougher runs with fewer k-points, on the structure relaxed from parallel spins. With the two compared states relaxed and with the full k-points, this state lies 14.4 meV per Cu or Mn atom below parallel spins. The list leaves out further states, from −7.9 up.", "The electrons with a U may settle in several states, and this is the lowest that a search found in this cell. The orbitals with a U have less symmetry than the starting structure, and the atoms were free to follow.", "It is a half-metal, with its gap in the minority spin.", "The crystal comes out as a metal with its U, which suits insulators: a U favours moments, and an order of charges or orbitals that would open a gap can be missed."]}}